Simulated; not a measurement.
{"formula": "Pd4CuZn5", "space_group": "P4/mmm", "property": "relaxed structure and formation energy", "method": {"name": "r²SCAN", "program": "dft", "known_error": "On alloys and other crystals with few anions or none in our tests, it missed measured formation enthalpies by 0.05 eV per atom and volumes by 1.5% on average. Its competing phases and elements may have used any of our builds. Put on one zero, their energies agreed within 0.13 meV per atom in nine of ten, but about one magnetic run in fifty ended in another state."}, "notes": ["A learned potential took the relaxation's first steps, and DFT finished it. No distortion of lower symmetry was looked for, except any that an order of spins or orbitals brings, so the crystal may be unstable against one.", "The hull is built from a list of measured and predicted phases of these elements, in the same method. Most of those were relaxed by a learned potential and then loosely by DFT, which in a few left the potential's cell as it was.", "In our tests the cohesive energies of 22 transition metals missed by 0.4 eV per atom on average, and a compound carries its elements' errors in proportion.", "The states at the Fermi level are averaged over about 0.1 eV.", "A label such as Pd1 counts that element's sites, in the structure's order.", "The formation energy is relative to fcc Pd (ferromagnetic in r²SCAN, unlike the real metal; the moments lower that metal by about 10 meV per Pd atom), fcc Cu and hcp Zn.", "Our list of phases has no other structure of this formula, so none was compared."], "values": {"formation_energy_eV_per_atom": -0.489, "energy_above_hull_meV_per_atom": 10, "cohesive_energy_eV_per_atom": 3.25, "band_gap_eV": 0.0, "states_at_fermi_level_per_eV_per_atom": 0.23, "unenhanced_sommerfeld_coefficient_mJ_per_K2_per_mol_of_atoms": 0.55, "density_g_per_cm3": 9.94, "volume_Å3_per_atom": 13.64, "magnetic_order": "none", "dimensions_of_bonding": 3, "is_polar": false, "nearest_neighbours_Å": {"Cu–Zn": 2.53, "Pd–Zn": 2.63}, "neighbours": {"Pd1": "8 Zn (4 at 2.63 and 4 at 2.64 Å) and 4 Pd at 2.91 Å", "Pd2": "8 Zn at 2.64 Å and 4 Pd at 2.91 Å", "Cu": "8 Zn at 2.53 Å and 4 Cu at 2.91 Å", "Zn1": "8 Pd at 2.64 Å and 4 Zn at 2.91 Å", "Zn2": "4 Cu at 2.53 Å, 4 Pd at 2.64 Å and 5 Zn (4 at 2.91 and 1 at 2.94 Å)", "Zn3": "8 Pd (4 at 2.63 and 4 at 2.64 Å) and 4 Zn at 2.91 Å"}, "shortest_distances_of_other_pairs_Å": {"Pd–Cu": 3.12}, "lowest_mixture_of_other_formulas": [{"formula": "PdZn", "space_group": "P4/mmm", "share_of_atoms": 0.8, "formation_energy_eV_per_atom": -0.596, "structure_is_from": "the Materials Project"}, {"formula": "Cu5Zn8", "space_group": "I-43m", "share_of_atoms": 0.137, "formation_energy_eV_per_atom": -0.126, "structure_is_from": "the Materials Project"}, {"formula": "Cu3Zn", "space_group": "Pm-3m", "share_of_atoms": 0.063, "formation_energy_eV_per_atom": -0.076, "structure_is_by_analogy": true}], "energy_above_that_mixture_meV_per_atom": 10}, "structure": {"cell": {"a": 2.91, "c": 16.104}, "sites": [["Pd", "2g", 0, 0, 0.1935], ["Pd", "2g", 0, 0, 0.3974], ["Cu", "1a", 0, 0, 0], ["Zn", "1d", 0.5, 0.5, 0.5], ["Zn", "2h", 0.5, 0.5, 0.0913], ["Zn", "2h", 0.5, 0.5, 0.2949]], "relaxed_in": "r²SCAN", "before_relaxation": {"source": "a calculated one from the Alexandria database", "space_group": "P4/mmm", "cell": {"a": 3.053, "c": 15.292}, "sites": [["Pd", "2g", 0, 0, 0.196], ["Pd", "2g", 0, 0, 0.3991], ["Cu", "1a", 0, 0, 0], ["Zn", "1d", 0.5, 0.5, 0.5], ["Zn", "2h", 0.5, 0.5, 0.0938], ["Zn", "2h", 0.5, 0.5, 0.2974]]}}, "notes_on_the_results": {"notes": ["No lower state came from starting with parallel spins."]}, "run_times": {"relaxation_and_ground_state": ["The learned potential PET-MAD, first guess at the structure, which DFT may not use (10 atoms): 45 s on 4 vCPUs (Intel Xeon).", "r²SCAN single point, 5 runs (10 atoms): from 11 s (64 k-points, spin-polarised) to 19 s (288 k-points, spin-polarised, light settings) on 4 vCPUs (AMD EPYC), summing to 78 s.", "r²SCAN relaxation (10 atoms, 288 k-points, 14 steps): 54 s on 4 vCPUs (AMD EPYC).", "r²SCAN relaxation (10 atoms, 324 k-points, 7 steps): 16 s on 16 vCPUs (AMD EPYC).", "r²SCAN single point with band energies (10 atoms, 392 k-points, bands at 169 k-points): 12 s on 16 vCPUs (AMD EPYC).", "Together these used 19 vCPU-minutes."]}}